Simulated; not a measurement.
{"formula": "Ca3Mg2Pt3In", "space_group": "Amm2", "property": "orbital make-up of the electronic states", "method": {"name": "r²SCAN, with Löwdin's projections of the states", "program": "our DFT code", "known_error": "In our tests on 61 crystals, our DFT code and VASP agreed within 0.05 eV on a centre and 1 point on a share nine times in ten, but another choice of orbitals often changes a share by 10 to 60% of itself, and typically moves a centre by 0.1 eV, or by 0.3 for an early metal's d and 0.7 for a metal's p."}, "notes": ["Our DFT code projects the states on free atoms' orbitals, made orthogonal by Löwdin's method, and our own script averages over energy, so counts and shares are approximate.", "A shell's centre is the mean energy of the middle 80% of its filled states, over all its element's atoms, and its marks are the means around their 10% and 90% points. Its count includes its share of the bonds, so a formally empty shell has one too.", "Energies are from the Fermi level, and states are counted down to −12 eV, or −17 for In 5s and In 5p. A shell may have gaps between its marks, so its centre is a mean and needn't be a level. Weight in a distant band can pull a mark far out, and the centre too.", "Densities of states are of both spins, and are converged to about 5%, except beside narrow peaks and in dips. Those at the Fermi level are averaged over about 0.1 eV, so beside a steep edge they take in its tail.", "The empty d shell of Ca is projected on for the shares, and not for the counts.", "The d shell of Ca is wide enough to take in part of the neighbours' states, so its weight at the Fermi level can be too high.", "These states are calculated without spin–orbit coupling, which would split In 5p and Pt 5d."], "caution": "Some of these results are doubtful; see the notes after them.", "values": {"filled_shells": {"Pt 5d": {"electrons_per_atom": 9.5, "centre_eV": -3.12, "lower_mark_eV": -3.8, "upper_mark_eV": -2.5}, "In 5s": {"electrons_per_atom": 1.5, "centre_eV": -5.74, "lower_mark_eV": -7.8, "upper_mark_eV": -1.3}, "In 5p": {"electrons_per_atom": 2.6, "centre_eV": -2.95, "lower_mark_eV": -5.3, "upper_mark_eV": -0.4}}, "states_at_the_fermi_level_per_eV_per_atom": 0.39, "mean_states_per_eV_per_atom_in_ranges_from_the_fermi_level": {"−1.5 to 0 eV": 0.34, "−0.3 to 0 eV": 0.36, "0 to 0.3 eV": 0.43, "0 to 1.5 eV": 0.56}, "shares_at_the_fermi_level_percent": {"Ca 3d": 23, "In 5p": 21, "Pt 5d": 12, "In 5s": 2, "the rest": 42}, "states_at_the_fermi_level_per_eV_per_atom_of_its_element": {"Ca 3d": 0.28, "Pt 5d": 0.15, "In 5s": 0.069, "In 5p": 0.74}}, "structure": {"cell": {"a": 4.238, "b": 12.652, "c": 7.329}, "sites": [["Ca", "2a", 0, 0, 0], ["Ca", "4d", 0, 0.2058, 0.3788], ["Mg", "4e", 0.5, 0.1224, 0.7097], ["Pt", "2a", 0, 0, 0.5886], ["Pt", "4e", 0.5, 0.1687, 0.0844], ["In", "2b", 0.5, 0, 0.3376]], "relaxed_in": "r²SCAN", "starting_structure": "a calculated one, made by putting other elements into a structure from the Materials Project or the Crystallography Open Database and relaxing it with the learned potential PET-OMat"}, "ground_state": {"method": "r²SCAN", "program": "our DFT code", "energy_above_hull_meV_per_atom": 11, "magnetic_order": "none"}, "notes_on_the_results": {"notes": ["Within 1.5 eV of the Fermi level the density of states, per eV and atom and averaged over about 0.1 eV, is highest (0.70) at +1.15 eV. Within 1.5 eV of the Fermi level it is lowest (0.20) at −0.65 eV.", "The rest of the states lies in shells that aren't named, such as most elements' outer s, or in no orbital, as between the atoms. At the Fermi level it is so large that the named shells are a poor description. Most metals' empty p shells aren't projected on, so their neighbours' counts and shares take in part of that weight."]}, "run_times": {"this_property": ["Our DFT code, r²SCAN single point with density of states, 2 runs (9 atoms, 324 k-points, 1,936-point k-mesh for the density of states): 46 to 50 s each on 16 vCPUs (AMD EPYC).", "Of these, the runs added for the analysis of the shells (methods run: r²SCAN) used 13 vCPU-minutes.", "Of these, the runs added for the analysis of the Fermi level (methods run: r²SCAN) used 12 vCPU-minutes.", "A calculation may also rest on runs that weren't added for it."]}}